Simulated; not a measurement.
{"formula": "Zr4PtN2", "space_group": "Cmcm", "property": "Bader charges", "method": {"name": "r²SCAN, with Bader's analysis of the density", "program": "our DFT code", "known_error": "In our tests on over 100 crystals, our DFT code's and VASP's mean charges of an element differed by 0.01 e in the median, and by about 0.3 e at most, in perchlorates, where our DFT code's match a calculation with all the electrons."}, "notes": ["Sites are numbered by element in the order of the structure's list, and are given only where an element's atoms differ by 0.05 e or more.", "A Bader charge is not an oxidation state: in a salt it's usually smaller, and in an alloy it also counts how the atoms share the space.", "Our own script averages the atoms' charges, and gives any maximum of the density on a bond between two like atoms of a non-metal or metalloid to those atoms.", "Electrons between the atoms, as in an electride, count as an atom's unless the density has a maximum there.", "The values leave out spin–orbit coupling."], "values": {"mean_charges_e": {"Zr": 1.6, "Pt": -2.46, "N": -1.97}, "charges_of_unlike_sites_e": {"Zr1": 1.78, "Zr2": 1.3, "Zr3": 1.66}, "mean_basin_volumes_Å3": {"Zr": 14.0, "Pt": 27.9, "N": 13.2}}, "structure": {"cell": {"a": 3.352, "b": 11.141, "c": 11.814}, "sites": [["Zr", "4a", 0, 0, 0], ["Zr", "4c", 0, 0.4236, 0.25], ["Zr", "8f", 0, 0.2645, 0.6063], ["Pt", "4c", 0, 0.1113, 0.25], ["N", "8f", 0, 0.3667, 0.0603]], "relaxed_in": "r²SCAN", "starting_structure": "a calculated one from the Alexandria database"}, "ground_state": {"method": "r²SCAN", "program": "our DFT code", "energy_above_hull_meV_per_atom": 28, "magnetic_order": "none"}, "run_times": {"this_property": ["Our DFT code, r²SCAN single point with Bader charges (14 atoms, 450 k-points): 18 s on 16 vCPUs (AMD EPYC)."]}}